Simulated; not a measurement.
{"material": "amorphous SiO₂/largely crystalline HfO₂ with an oxide layer of Bi, at 3.6×10¹⁴ cations/cm²", "family": "thinner and thicker dipole layers between amorphous silica and largely crystalline hafnia", "design": {"dopant": "Bi", "codopant": null, "share": 50, "cations": 4}, "added_cations_1e14_per_cm2": {"Bi": 3.63}, "method": "Learned potentials made this structure. NEP89 quenched the two films, and PET-MAD relaxed them, and then, with every mass set to 25 u, melted the middle of the stack at 5000 K, held it at 3200 K for 4.5 ps, cooled it to 1400 K in 9 ps and then to 100 K, and relaxed it. r²SCAN at 500 eV (PAW, Γ point, dipole correction) then relaxed it for up to 12 steps, towards 0.12 eV/Å. Atoms tagged 0 stayed where the potentials put them, and those tagged 2 moved as one body. The undoped stacks' and crystalline oxides' values were calculated beforehand in the DFT code, with the same PAW files. A threshold shift is the vacuum step of a blank, which is the same stack with a layer of HfO₂, less this stack's. The blank's layer has as many cations as this one. What HSE06 adds to the blank is taken from a blank with eight. No cell was tested for whether bonds still join the silica to the hafnia.", "check_against_measurements": "At this dose the method failed its check. With La, Al and Y, mean shifts from the blank were 0.165 V off, where predicting no shift gives 0.166, though the three came out in the measured order. From the stack with no layer, which wasn't the check's zero, they were 0.05 V off. The measured values were interpolated or scaled from other doses, and the other elements and quantities are unchecked at this one. No measured shift was compared for Bi.", "limits": "There is no silicon channel, gate metal or fixed charge, and the layer was put at the interface by hand. The potentials have no explicit long-range electrostatics. PET-MAD's energies favour large dipoles more than r²SCAN's do, so it probably exaggerates differences between layers. The slab's free faces can set its gap. The melt's height is fixed by an assumed volume for each oxide, which the added thickness mostly repeats.", "note": "This is one small glass. Its step scatters from glass to glass by 0.6 to 1.2 V, depending on the layer, so only the mean of many is a prediction. A state's shares are as the DFT code divides it among the atoms, and another division would give other shares.", "zero_of_the_shifts": "The blank only adds HfO₂ to HfO₂, which should shift nothing, yet its vacuum step lies 0.21 ± 0.05 V from that of the stack with no layer, for an unknown cause. So the zero of these shifts is unsure by about that much, and those from the blank were mostly more negative than the measured ones.", "threshold_shift_of_all_cells_V": {"mean": -0.483, "standard_error": 0.069, "cells": 128, "mean_from_the_stack_with_no_layer": -0.269}, "r2SCAN": {"vacuum_step_hafnia_less_silica_eV": -0.757, "slab_gap_eV": 3.955, "highest_filled_state_shares": {"O": 0.95, "Si": 0.0, "Hf": 0.05, "Bi": 0.0}, "lowest_empty_state_shares": {"O": 0.45, "Si": 0.01, "Hf": 0.16, "Bi": 0.38}, "threshold_shift_V": -0.657, "largest_force_left_eV_per_angstrom": 0.065, "dopants": {"Bi": {"effective_coordination_number": 3.84, "oxygen_bond_angstrom": 2.213, "share_of_its_oxygens_on_Si": 0.27, "share_of_its_oxygens_on_Hf": 0.67}}, "Si_O_Si_bridges": 43, "oxygens_on_one_Si": 10, "O_O_bonds": 0}, "structure_from_the_learned_potentials": {"cell_angstrom": [10.5, 10.5, 28.0], "elements": "O O O O O Si Si Si Si O Si Si O O O O O O O O Si Si O O Si Si O O O O Si O O Si Si O O Si O O Si Si Si Si O Si O O O O O O Si Si O O O Si O O O O O Si O O O O O Si O O Hf O Hf Hf Hf Hf O O O O O O O O O O O Hf O O O O O O O O O O O O O O Hf Hf Hf O O O O O Hf Hf Hf O O O O O Hf Hf Hf Hf Hf Hf O Hf O Hf Hf O O O O O Hf Hf O O Hf O O O Bi Bi O O O O O Bi O Bi", "tags": "0110100111100100111001010110001111000011111110111000011100000000001110012211112111212112212221211212122112122121212112121221222211221111212221121111111111", "positions_angstrom": [[1.5, 6.109, 8.659], [10.394, 1.957, 11.629], [1.014, 10.193, 11.42], [9.453, 1.032, 5.332], [9.813, 8.389, 12.264], [4.208, 8.184, 6.337], [9.647, 2.476, 6.127], [7.075, 6.029, 11.9], [0.606, 8.637, 11.34], [3.713, 9.33, 10.59], [7.384, 4.113, 9.632], [3.072, 6.487, 8.525], [7.533, 4.379, 8.028], [8.615, 5.575, 12.24], [8.498, 3.562, 5.713], [2.8, 2.696, 7.651], [1.848, 1.462, 9.735], [0.403, 4.394, 12.006], [4.187, 7.894, 12.749], [9.347, 2.106, 7.69], [7.524, 4.675, 6.442], [9.624, 4.931, 11.167], [7.769, 8.031, 7.77], [0.152, 2.723, 14.202], [6.704, 9.218, 7.8], [0.191, 6.965, 9.001], [6.925, 7.63, 11.879], [3.265, 4.152, 5.567], [8.193, 6.123, 6.057], [9.105, 8.671, 5.53], [0.645, 2.922, 12.683], [4.67, 2.894, 11.944], [9.602, 0.561, 9.753], [6.005, 2.127, 11.409], [9.963, 10.041, 5.843], [0.976, 9.902, 5.324], [5.645, 8.907, 6.615], [2.952, 1.328, 8.516], [5.632, 0.55, 11.087], [2.179, 2.381, 12.578], [3.495, 4.861, 15.331], [3.423, 7.874, 11.306], [0.516, 0.952, 10.545], [3.617, 2.841, 13.172], [9.892, 6.072, 10.052], [2.338, 2.895, 6.094], [7.119, 2.02, 12.549], [3.621, 6.782, 10.081], [6.745, 5.399, 10.412], [3.351, 7.867, 7.69], [0.69, 3.065, 5.962], [9.98, 10.101, 7.465], [4.397, 5.188, 6.205], [4.902, 10.186, 9.935], [5.954, 9.174, 9.241], [3.239, 4.268, 13.845], [5.934, 4.643, 6.002], [2.359, 10.478, 5.939], [3.961, 5.355, 7.773], [3.424, 9.337, 5.517], [2.252, 0.192, 7.571], [2.692, 1.472, 5.344], [4.458, 0.77, 8.779], [8.807, 7.499, 6.664], [10.143, 7.243, 7.527], [4.354, 6.725, 5.59], [0.378, 8.384, 9.74], [8.846, 3.806, 10.282], [6.471, 2.81, 10.0], [9.003, 0.622, 8.247], [7.481, 0.161, 7.817], [1.866, 7.745, 11.781], [3.963, 5.029, 22.247], [5.113, 3.278, 22.672], [8.848, 8.416, 18.681], [5.482, 3.584, 17.568], [8.351, 5.004, 18.642], [4.264, 8.07, 14.733], [10.363, 3.288, 22.676], [7.581, 8.464, 17.088], [8.006, 3.436, 15.124], [8.536, 6.483, 15.042], [2.671, 3.285, 22.623], [6.244, 5.375, 13.117], [5.434, 5.029, 20.858], [5.049, 4.306, 15.652], [6.172, 1.706, 17.061], [5.433, 8.531, 20.856], [10.36, 10.286, 22.671], [7.037, 5.23, 14.937], [7.918, 10.285, 22.622], [7.96, 8.535, 20.664], [5.434, 1.532, 20.853], [2.55, 8.978, 15.8], [2.668, 10.282, 22.619], [9.176, 10.396, 18.852], [1.354, 3.4, 19.039], [2.712, 1.537, 20.664], [1.056, 1.721, 16.748], [2.711, 8.536, 20.659], [8.648, 1.03, 16.342], [5.11, 10.281, 22.669], [5.108, 6.779, 22.671], [4.43, 8.472, 17.752], [5.242, 10.301, 17.288], [1.299, 10.287, 21.146], [2.246, 1.673, 18.466], [7.962, 5.033, 20.666], [10.359, 6.784, 22.672], [3.846, 3.021, 18.519], [7.917, 6.788, 22.622], [3.494, 0.742, 17.092], [6.552, 3.281, 21.146], [7.96, 1.345, 18.43], [1.302, 3.288, 21.148], [1.708, 10.248, 18.942], [6.996, 6.824, 19.094], [7.963, 1.537, 20.665], [5.286, 9.794, 15.38], [7.92, 3.285, 22.623], [2.646, 4.922, 18.472], [3.961, 8.53, 22.244], [9.211, 8.534, 22.25], [5.802, 7.001, 17.518], [6.548, 6.781, 21.147], [9.214, 5.034, 22.25], [2.667, 6.786, 22.615], [3.966, 1.531, 22.247], [1.889, 6.78, 18.722], [9.711, 2.613, 16.013], [6.55, 10.282, 21.146], [0.183, 8.536, 20.86], [4.567, 5.51, 18.115], [6.847, 3.306, 19.053], [9.178, 3.262, 17.875], [6.496, 10.441, 18.932], [9.215, 1.536, 22.251], [1.943, 8.58, 17.801], [0.184, 1.54, 20.86], [2.712, 5.031, 20.662], [1.297, 6.785, 21.143], [9.552, 6.497, 18.684], [0.03, 8.548, 17.376], [0.183, 5.035, 20.858], [8.989, 8.462, 15.371], [6.846, 1.298, 14.58], [5.833, 7.014, 15.478], [2.499, 4.367, 16.516], [7.001, 5.158, 17.12], [7.802, 9.837, 13.906], [3.29, 6.449, 15.29], [7.986, 9.401, 11.844], [4.097, 1.759, 14.297], [2.327, 0.677, 15.232]]}, "structure_after_r2SCAN": {"cell_angstrom": [10.5, 10.5, 28.0], "elements": "O O O O O Si Si Si Si O Si Si O O O O O O O O Si Si O O Si Si O O O O Si O O Si Si O O Si O O Si Si Si Si O Si O O O O O O Si Si O O O Si O O O O O Si O O O O O Si O O Hf O Hf Hf Hf Hf O O O O O O O O O O O Hf O O O O O O O O O O O O O O Hf Hf Hf O O O O O Hf Hf Hf O O O O O Hf Hf Hf Hf Hf Hf O Hf O Hf Hf O O O O O Hf Hf O O Hf O O O Bi Bi O O O O O Bi O Bi", "tags": "0110100111100100111001010110001111000011111110111000011100000000001110012211112111212112212221211212122112122121212112121221222211221111212221121111111111", "positions_angstrom": [[1.5, 6.109, 8.659], [10.502, 2.063, 11.578], [0.966, 10.224, 11.462], [9.453, 1.032, 5.332], [9.855, 8.31, 12.177], [4.208, 8.184, 6.337], [9.647, 2.476, 6.127], [7.051, 6.008, 11.774], [0.672, 8.643, 11.324], [3.658, 9.346, 10.507], [7.445, 4.034, 9.593], [3.072, 6.487, 8.525], [7.533, 4.379, 8.028], [8.574, 5.5, 12.191], [8.498, 3.562, 5.713], [2.8, 2.696, 7.651], [1.846, 1.434, 9.712], [0.496, 4.541, 11.854], [4.359, 7.962, 12.61], [9.347, 2.106, 7.69], [7.524, 4.675, 6.442], [9.644, 4.99, 11.097], [7.769, 8.031, 7.77], [0.548, 2.879, 14.04], [6.704, 9.218, 7.8], [0.215, 7.002, 8.99], [6.996, 7.601, 11.616], [3.265, 4.152, 5.567], [8.193, 6.123, 6.057], [9.105, 8.671, 5.53], [0.868, 3.081, 12.482], [4.972, 2.925, 11.868], [9.599, 0.568, 9.759], [6.198, 2.023, 11.313], [9.963, 10.041, 5.843], [0.976, 9.902, 5.324], [5.645, 8.907, 6.615], [2.952, 1.328, 8.516], [5.651, 0.483, 11.076], [2.396, 2.616, 12.194], [3.777, 4.93, 15.11], [3.469, 7.892, 11.26], [0.521, 0.97, 10.536], [3.785, 2.943, 12.965], [9.821, 6.194, 10.034], [2.338, 2.895, 6.094], [7.408, 1.838, 12.332], [3.629, 6.773, 10.066], [6.712, 5.262, 10.36], [3.351, 7.867, 7.69], [0.69, 3.065, 5.962], [9.98, 10.101, 7.465], [4.397, 5.188, 6.205], [4.891, 10.172, 9.91], [5.938, 9.151, 9.224], [3.459, 4.384, 13.621], [5.934, 4.643, 6.002], [2.359, 10.478, 5.939], [3.961, 5.355, 7.773], [3.424, 9.337, 5.517], [2.252, 0.192, 7.571], [2.692, 1.472, 5.344], [4.458, 0.77, 8.779], [8.807, 7.499, 6.664], [10.143, 7.243, 7.527], [4.354, 6.725, 5.59], [0.521, 8.409, 9.712], [8.94, 3.837, 10.196], [6.647, 2.646, 9.873], [9.003, 0.622, 8.247], [7.481, 0.161, 7.817], [1.942, 7.798, 11.825], [4.297, 5.102, 21.975], [5.447, 3.351, 22.4], [9.213, 8.48, 18.416], [5.766, 3.659, 17.32], [8.646, 5.089, 18.373], [4.538, 8.159, 14.58], [10.697, 3.361, 22.404], [7.977, 8.482, 16.826], [8.304, 3.522, 14.85], [8.864, 6.528, 14.791], [3.005, 3.359, 22.351], [6.223, 5.469, 13.03], [5.767, 5.103, 20.586], [5.312, 4.348, 15.418], [6.454, 1.774, 16.813], [5.766, 8.604, 20.584], [10.693, 10.36, 22.399], [7.341, 5.309, 14.69], [8.252, 10.358, 22.349], [8.294, 8.608, 20.392], [5.768, 1.606, 20.581], [2.87, 9.06, 15.587], [3.002, 10.356, 22.346], [9.48, 10.482, 18.552], [1.647, 3.493, 18.777], [3.046, 1.611, 20.391], [1.274, 1.798, 16.524], [3.044, 8.61, 20.387], [8.925, 1.086, 16.0], [5.444, 10.355, 22.396], [5.442, 6.853, 22.399], [4.732, 8.542, 17.495], [5.452, 10.425, 17.076], [1.632, 10.361, 20.873], [2.508, 1.762, 18.201], [8.295, 5.107, 20.394], [10.693, 6.857, 22.4], [4.136, 3.086, 18.251], [8.25, 6.861, 22.35], [3.715, 0.841, 16.804], [6.886, 3.355, 20.874], [8.248, 1.41, 18.178], [1.636, 3.361, 20.876], [2.025, 10.332, 18.696], [7.327, 6.874, 18.829], [8.297, 1.61, 20.393], [5.613, 9.913, 15.194], [8.254, 3.358, 22.351], [2.953, 5.004, 18.219], [4.295, 8.604, 21.972], [9.545, 8.608, 21.977], [6.122, 7.079, 17.271], [6.882, 6.854, 20.875], [9.548, 5.107, 21.978], [3.001, 6.86, 22.342], [4.3, 1.604, 21.975], [2.204, 6.85, 18.5], [9.97, 2.715, 15.762], [6.883, 10.356, 20.874], [0.516, 8.61, 20.587], [4.877, 5.585, 17.856], [7.15, 3.386, 18.785], [9.448, 3.323, 17.611], [6.789, 10.505, 18.663], [9.549, 1.61, 21.978], [2.299, 8.652, 17.598], [0.518, 1.613, 20.588], [3.046, 5.105, 20.389], [1.63, 6.859, 20.871], [9.885, 6.539, 18.395], [0.397, 8.62, 17.155], [0.516, 5.109, 20.585], [9.343, 8.493, 15.105], [7.148, 1.246, 14.434], [6.152, 7.125, 15.258], [2.766, 4.434, 16.281], [7.294, 5.234, 16.834], [7.998, 9.775, 13.752], [3.608, 6.526, 15.129], [8.062, 9.363, 11.686], [4.101, 1.827, 14.109], [2.436, 0.73, 14.98]]}, "run_times": ["melt and quench of 2 cells with the learned potential PET-MAD, 64 runs (154 atoms): 1,754 to 5,091 s each on 4 vCPUs (AMD EPYC, Intel Xeon).", "r²SCAN relaxation, 128 runs (154 atoms): 95 to 1,143 s each on 16 vCPUs (AMD EPYC, Intel Xeon).", "HSE06 single point, 4 runs (154 atoms): 344 to 1,081 s each on 16 vCPUs (AMD EPYC, Intel Xeon)."]}